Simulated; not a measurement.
{"formula": "Cd3Te2Se", "space_group": "Cc", "property": "self-trapping of a carrier as a small polaron", "of": {"carrier": "electron"}, "method": {"name": "r²SCAN+rVV10 supercell at one k-point, searched from several distortions in PBEsol, with the carrier's self-interaction avoided by taking its energy from an orbital of the distorted, neutral cell and its forces from a run with a twentieth of it", "program": "VASP 6.6.1, with our DFT code for the permittivities", "known_error": "In 34 cases in oxides and halides, of which only three were free holes, it agreed with measurement on whether a carrier traps itself."}, "notes": ["A starting distortion around a single atom was calculated for Cd, and for no other element.", "Only a few of the crystal's bonds and sites were distorted, so a trap elsewhere isn't ruled out.", "The values leave out spin–orbit coupling.", "The remaining notes are on the crystal's structure and ground state.", "Without spin–orbit coupling, a narrow gap in r²SCAN+rVV10 of a compound of Sb, Te, Hg or Tl can be too wide as well as too narrow.", "With spin–orbit coupling a gap in r²SCAN+rVV10 is usually too narrow, so it needn't be nearer the real one than the gap without."], "structure": {"cell": {"a": 7.808, "b": 13.531, "c": 7.801, "beta": 109.37}, "sites": [["Cd", "4a", 0, 0.0756, 0], ["Cd", "4a", 0.0038, 0.2404, 0.5182], ["Cd", "4a", 0.0236, 0.4164, 0.0196], ["Te", "4a", 0.3831, 0.0846, 0.1373], ["Te", "4a", 0.3844, 0.2533, 0.6368], ["Se", "4a", 0.3839, 0.42, 0.138]], "relaxed_in": "r²SCAN+rVV10", "starting_structure": "a calculated one from the Alexandria database"}, "values": {"trapping_energy_eV": 0.0}, "ground_state": {"method": "r²SCAN+rVV10", "program": "our DFT code", "energy_above_hull_meV_per_atom": 7, "magnetic_order": "none"}, "notes_on_the_results": {"notes": ["The supercell has 48 atoms, and its images lie 11.9 Å apart. In that cell, at one mean-value k-point, away from Γ, VASP relaxed four starting distortions with PBEsol, in which none bound the electron, and then the likeliest of them with r²SCAN+rVV10. In r²SCAN+rVV10, at that k-point, the undistorted cell's lowest empty orbital is 45% on Cd, 37% on Te and 18% on Se, counting only what lies within spheres about the atoms, which would miss much of it if it is s-like.", "No self-trapped electron was found. From the likeliest starting structure it spread too far to count as localised in both functionals, even when the forces that it exerts on the atoms were artificially increased. So the trapping energy is given as 0. A large polaron, wider than the cell, isn't ruled out."]}, "run_times": {"this_property": ["Our DFT code, r²SCAN single point, 2 runs (12 atoms): 49 s (3×3×3 k-mesh) and 52 s (108 k-points) on 4 vCPUs.", "Our DFT code, r²SCAN single point with band energies, 2 runs (12 atoms, 3×3×3 k-mesh): 15 s (bands at 5 k-points) and 65 s (bands at 80 k-points) on 4 vCPUs.", "Our DFT code, r²SCAN DFPT Γ-point phonons, permittivity and Born charges with their ground state (12 atoms, 4×4×4 k-mesh, 6×6×6 k-mesh for the density and further k-points of its own for the field's response): 17 s on one H100 GPU."]}}